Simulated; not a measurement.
{"formula": "CuMoO4", "space_group": "P2_1/c", "property": "altermagnetism and spin splitting", "method": {"name": "r²SCAN+U (U = 3 eV on Cu and 2.7 eV on Mo)", "program": "dft", "known_error": "Its classing of a given order agreed with a second analysis for all 137 antiferromagnets in our tests, and r²SCAN overstated the largest splitting by 40% in the one metal that we set against photoemission (Yang et al., arXiv:2405.12575)."}, "notes": ["These values belong to the calculated collinear order, which may well not be the real one, and another order would have others.", "In the calculated order, spins are parallel out to 4.58 Å, and opposed in all of the Cu2–Cu2 pairs at 4.88 Å and in none of the Cu1–Cu2 pairs at 5.00 Å. An element's sites are numbered as they come in the structure. The real crystal's pattern can be another.", "The remaining notes are on the crystal's structure and ground state.", "A real form can lie above another if it is made at high pressure or temperature. DFT can also misrank two forms, as r²SCAN puts rutile above anatase, and hcp Co above bcc.", "In our tests on ten oxides and oxychlorides of divalent Cu, the gap in r²SCAN with a U missed measured ones by 0.4 eV on average, and was from 1.0 too narrow to 0.4 too wide.", "r²SCAN+U can choose the wrong magnetic order, or give one to a crystal that really has none."], "caution": "The crystal's structure or ground state is in some doubt; see the notes after the results.", "structure": {"cell": {"a": 8.269, "b": 9.389, "c": 9.938, "beta": 125.74}, "sites": [["Cu", "4e", 0.0114, 0.0053, 0.1689], ["Cu", "4e", 0.4092, 0.5069, 0.7341], ["Mo", "4e", 0.1512, 0.6885, 0.1112], ["Mo", "4e", 0.3654, 0.2271, 0.9132], ["O", "4e", 0.0523, 0.1451, 0.5833], ["O", "4e", 0.1092, 0.6229, 0.2546], ["O", "4e", 0.1526, 0.6113, 0.5987], ["O", "4e", 0.1937, 0.1368, 0.9342], ["O", "4e", 0.2596, 0.1099, 0.2874], ["O", "4e", 0.3566, 0.6085, 0.1261], ["O", "4e", 0.4534, 0.7137, 0.888], ["O", "4e", 0.4779, 0.105, 0.8595]], "relaxed_in": "r²SCAN+U (U = 3 eV on Cu and 2.7 eV on Mo)", "starting_structure": "a calculated one from the Open Quantum Materials Database"}, "values": {"is_altermagnet": true, "largest_spin_moment_within_a_sphere_μB": 0.73, "wave_type": "d", "mean_splitting_in_the_top_1_eV_of_filled_states_eV": 0.013, "mean_splitting_in_the_bottom_1_eV_of_empty_states_eV": 0.002, "largest_splitting_in_those_filled_states_eV": 0.076, "is_clearly_below_other_sorts_of_order": false, "best_other_order_less_best_altermagnet_meV_per_magnetic_atom": null}, "ground_state": {"method": "r²SCAN+U", "program": "dft", "energy_above_hull_meV_per_atom": 7, "magnetic_order": "antiferromagnetic"}, "notes_on_the_results": {"notes": ["It is an altermagnet, of d-wave type. No translation or inversion takes one spin's atoms to the other's, but a twofold screw rotation does. So the two spins' bands are split, with a sign that changes across two surfaces through Γ. Of the orders that were searched, the best that isn't an altermagnet came out no higher than it. An order that alternates from cell to cell is no altermagnet. For each of the 7 distinct ways to double the cell, the one that is most like this order was also run, with no atom moved from this order's own relaxed structure. The lowest of those, which alternates across the (010) planes, lies within 0.5 meV per Cu of it, which is too close to rank.", "The splittings leave out spin–orbit coupling, and are between each band and the same band of the other spin at its k-point. A mean splitting is over a mesh of 251 k-points that is skewed to keep off the planes where symmetry allows no splitting. The largest splitting found in the top 1 eV of the filled states is 0.076 eV, between −0.55 and −0.48 eV from the valence top, at a point near k = (0.12, 0.15, 0.15). Bands are paired in order of energy, which understates a splitting where they cross. Here k is in the reciprocal axes of the conventional cell.", "The remaining notes are on the crystal's structure and ground state.", "The crystal lies 7 meV per atom above another structure of this formula, a measured one (COD 1535336) in space group P-1."]}, "run_times": {"this_property": ["r²SCAN+U single point with band energies (48 atoms, 72 k-points, bands at 125 k-points, spin-polarised): 3.4 min on 16 vCPUs (AMD EPYC).", "r²SCAN+U single point, 8 runs (spin-polarised): from 1.8 min (48 atoms, 48 k-points) to 3.7 min (96 atoms, 24 k-points) on 16 vCPUs, summing to 20 min.", "Together these used 6.3 vCPU-hours."]}}